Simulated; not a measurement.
{"formula": "Cu2HgSiSe4", "space_group": "Pmn2_1", "property": "point defect", "of": {"defect": "Se vacancy", "site": ["Se", "4b", 0.2268, 0.1574, 0.3642]}, "method": {"name": "DD-RSH-CAM supercell at one k-point, with the atoms held where r²SCAN left them after a search in PBEsol, and corrected for its size", "program": "VASP 6.6.1, with our DFT code for the band gap and the permittivities, and pydefect 0.10.1 for the correction", "known_error": "Seven anion vacancies' levels were 0.2 eV from measured ones on average."}, "notes": ["Those differ slightly, which adds to the error of any difference between the runs, and can by itself fail a check.", "Charges from +2 to −2 were calculated, in a supercell of 48 atoms whose images lie 9.5 Å apart. There, at one mean-value k-point, away from Γ, VASP relaxed 16 defect structures with PBEsol, and then, with r²SCAN, the best at each charge that the defect held. A relaxation stops, often at its first step in the second functional, once it is predicted to gain under 4 meV more in the first or 8 meV in the second, and that gain is counted. One that runs out of steps may have up to 50 meV left. The size correction (after Kumagai and Oba) uses a static permittivity of 11.8 to 17.4 by axis, from our DFT code's perturbation theory with r²SCAN. That functional gives this crystal a direct gap of only 0.30 eV, so the permittivity is a rough one, from a coarse k-mesh that avoids the points of high symmetry. Of three sites it is on the one that is lowest at a charge of +2, by 0.11 and 0.63 eV in PBEsol. Its other charges were started only there, and on another site its levels may differ.", "The remaining notes are on the crystal's structure and ground state.", "The ground state's two gaps alone don't show whether spin–orbit coupling has inverted the bands.", "r²SCAN puts Cu's and Ag's filled d levels too high, so such a compound's gap is typically 0.6 to 1.1 eV too narrow, and can close."], "caution": "Some of these results are doubtful; see the notes after them.", "values": {"host_band_gap_eV": 1.45, "stable_charges": [2, 0, -1], "transition_levels": [{"charges": "+2/0", "above_valence_band_eV": 0.47, "below_conduction_band_eV": 0.98}, {"charges": "0/-1", "above_valence_band_eV": 1.26, "below_conduction_band_eV": 0.19}]}, "structure": {"cell": {"a": 8.035, "b": 6.81, "c": 6.589}, "sites": [["Cu", "4b", 0.2517, 0.1738, 0], ["Hg", "2a", 0, 0.6493, 0.002], ["Si", "2a", 0, 0.3214, 0.4939], ["Se", "2a", 0, 0.2886, 0.8426], ["Se", "2a", 0, 0.6492, 0.4066], ["Se", "4b", 0.2268, 0.1574, 0.3642]], "relaxed_in": "r²SCAN", "starting_structure": "a calculated one from the Materials Project"}, "ground_state": {"method": "r²SCAN", "program": "our DFT code", "energy_above_hull_meV_per_atom": 0, "magnetic_order": "none"}, "notes_on_the_results": {"notes": ["VASP then ran DD-RSH-CAM on five of the defect's structures and on the perfect cell, with the atoms held. Those are the states that were stable in r²SCAN or might become so, and the hybrid hasn't tested any other charge. The valence-band top is the perfect cell's highest level, moved by r²SCAN's step from its k-point to the true top, and the gap of 1.4 eV is DD-RSH-CAM's by our DFT code. These values leave out spin–orbit coupling, which narrows the ground state's gap by 0.02 eV. DD-RSH-CAM's share of exact exchange falls from 100% at short range to 10% at long range, which is the inverse of the crystal's electronic permittivity, and is half way between at 0.4 Å. In our tests DD-RSH-CAM gives Cu₂O its measured gap, but makes those of CuCl, CuBr and CuI 0.5 to 0.8 eV too wide.", "As the Fermi level rises through the gap, the defect's charge goes from +2 to 0, then −1. (+2/0) lies 0.47 eV above the valence-band top and 0.98 eV below the conduction-band bottom. It takes more than one electron at once (negative U), and there the charge +1 lies 0.45 eV higher. (0/−1) lies 1.26 eV above the valence-band top and 0.19 eV below the conduction-band bottom.", "Counting from the valence-band top, the study from r²SCAN's energies, in HSE06's gap of 1.0 eV, has (+2/0) at 0.03 eV. That puts (+2/0) 1.01 eV below HSE06's conduction-band bottom.", "At a charge of +2, one Si atom nearby moves 1.1 Å away from the site, and then has 3 Se at 2.26 Å and 1 Cu at 2.52 Å. At a charge of 0, one Hg atom nearby moves 2.8 Å, into the empty site, and then has 1 Si at 2.64 Å and 2 Cu at 2.75 Å. At a charge of −1, with one unpaired electron and 44% of the atoms' spin on one Si and one Hg, one Hg atom nearby moves 2.7 Å, into the empty site, and then has 2 Cu at 2.65 to 2.76 Å and 1 Si at 2.65 Å.", "At a charge of +2, DD-RSH-CAM leaves a force of 0.8 eV/Å, net of any in the perfect cell, on an atom, so that state might gain up to some tenths of an eV by relaxing.", "At a charge of 0 and −1 it has in effect become Hg on Se's site beside a vacancy of Hg. No barrier to that change was calculated, so a plain vacancy may persist, with other levels. Only the nearest neighbours are listed, so longer bonds may be left out."]}, "run_times": {"this_property": ["Our DFT code, r²SCAN DFPT permittivity and Born charges with their ground state (16 atoms, 120 k-points, further k-points of its own for the field's response): 2.0 min on 16 vCPUs (AMD EPYC).", "Our DFT code, RPA@r²SCAN dielectric matrix at one q-point with its ground state (16 atoms, 2 k-points, 1,504 empty bands, 150 eV screening cutoff): 35 s on 16 vCPUs (AMD EPYC).", "Our DFT code, DD-RSH-CAM single point (16 atoms, 54 k-points): 5.5 min on 16 vCPUs (AMD EPYC).", "Our DFT code, DD-RSH-CAM's screened stand-in single point with band energies (16 atoms, 54 k-points, bands at 1 k-point): 3.6 min on 16 vCPUs (AMD EPYC).", "Our DFT code, HSE06 single point with band energies (16 atoms, 54 k-points, bands at 1 k-point): 3.5 min on 16 vCPUs (AMD EPYC).", "Our DFT code, r²SCAN single point with band energies (16 atoms, 54 k-points, bands at 4 k-points): 27 s on 4 vCPUs (AMD EPYC).", "Our DFT code, r²SCAN DFPT permittivity and Born charges with their ground state (16 atoms, 36 k-points): 6.0 min on 16 vCPUs (AMD EPYC).", "Our DFT code, r²SCAN DFPT Γ-point phonons with their ground state (16 atoms, 36 k-points): 62 min on 16 vCPUs (AMD EPYC).", "pydefect, finite-size charge corrections, 21 runs: 2 to 3 s each on 4 vCPUs (Intel Xeon), summing to 44 s.", "Its runs, timed or not, include those on the perfect crystal, and the semilocal search for the defect's structures."]}}